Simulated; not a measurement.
{"formula": "Li2InAlTe4", "space_group": "I-4", "property": "electric field gradients and quadrupole couplings", "method": {"name": "r²SCAN+rVV10", "program": "dft", "known_error": "In our tests on 74 crystals, 83 quadrupole couplings of various elements lay typically 10% from the measured ones, and within 25% four times in five, though small ones can be far off."}, "notes": ["The gradients are for atoms at rest. Vzz is the tensor's principal value of largest size. A coupling is the size of eQVzz/h, for the isotope's tabulated quadrupole moment Q (Stone, IAEA, INDC(NDS)-0833, 2021). A site's number counts its element's sites in the structure's order.", "Spin–orbit coupling is left out, which can move the gradients at and beside In and Te. In our tests it moved some heavy elements' by next to nothing, and Bi's in Bi₂Se₃ by over half.", "The remaining notes are on the crystal's structure and ground state.", "The gap in r²SCAN+rVV10 is typically 20 to 30% too narrow, by our tests.", "With spin–orbit coupling a gap in r²SCAN+rVV10 is usually too narrow, so it needn't be nearer the real one than the gap without."], "caution": "Some of these results are doubtful; see the notes after them.", "values": {"sites": {"Li1": {"Vzz_1e21_V_per_m2": 0.016, "asymmetry": 0.0, "isotope": "7Li", "quadrupole_coupling_size_MHz": 0.016, "highest_NQR_line_MHz": 0.008}, "Li2": {"Vzz_1e21_V_per_m2": 0.059, "asymmetry": 0.0, "isotope": "7Li", "quadrupole_coupling_size_MHz": 0.057, "highest_NQR_line_MHz": 0.028}, "In": {"Vzz_1e21_V_per_m2": -0.04, "asymmetry": 0.0, "isotope": "115In", "quadrupole_coupling_size_MHz": 0.743, "highest_NQR_line_MHz": 0.124}, "Al": {"Vzz_1e21_V_per_m2": 0.23, "asymmetry": 0.0, "Vzz_axis": "along c", "isotope": "27Al", "quadrupole_coupling_size_MHz": 0.824, "highest_NQR_line_MHz": 0.247}, "Te": {"Vzz_1e21_V_per_m2": -32.4, "asymmetry": 0.82}}}, "structure": {"cell": {"a": 6.399, "c": 12.169}, "sites": [["Li", "2a", 0, 0, 0], ["Li", "2c", 0, 0.5, 0.25], ["In", "2b", 0, 0, 0.5], ["Al", "2d", 0, 0.5, 0.75], ["Te", "8g", 0.2365, 0.2547, 0.8694]], "relaxed_in": "r²SCAN+rVV10", "starting_structure": "a calculated one, made by putting other elements into a structure from the Materials Project or the Crystallography Open Database and relaxing it with the learned potential PET-OMat"}, "ground_state": {"method": "r²SCAN+rVV10", "program": "dft", "energy_above_hull_meV_per_atom": 0, "magnetic_order": "none"}, "notes_on_the_results": {"notes": ["By Löwdin's projections, Al's p orbital along the axis of Vzz holds 0.60 electrons, and the two across it 0.61 each on average. These counts move charge from anions to cations, so they compare only between sites with like neighbours, and to about 0.03 electron. In our tests an imbalance of under 0.2 electron followed the gradient poorly.", "Where the asymmetry is near 1, Vzz's sign and axis say little."]}, "run_times": {"this_property": ["r²SCAN+rVV10 single point with electric field gradients (8 atoms, 144 k-points): 28 s on 4 vCPUs (Intel Xeon).", "r²SCAN+rVV10 single point (8 atoms, 144 k-points): 34 s on 4 vCPUs (Intel Xeon).", "Together these used 4.1 vCPU-minutes."]}}